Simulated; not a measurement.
{"material": "amorphous Zr₆₀Ta₄₀ oxide", "nominal_atomic_percent": {"O": 68.75, "Ta": 12.5, "Zr": 18.75}, "how_its_cells_were_made": "The learned potential PET-MAD-S 1.6 cooled 6 melts of about 96 atoms (starting temperature 3700 to 4500 K) at 81 to 99 K/ps, with its pressure corrected to DFT's, to 45% of their starting temperature, and then to 300 K in a few ps. VASP, in r²SCAN+rVV10 without spin, then relaxed each glass's atoms and volume at 0 K. Springs kept the hot anions from pairing. So fast a quench leaves more disorder than a real glass has, and the composition may really crystallise or unmix.", "cells": 6, "density": {"method": "The volume that VASP's r²SCAN+rVV10 gave after the learned potential's quench.", "known_error": "It was 4% from the measured density (root mean square) in 45 oxide glasses and dense films.", "g_per_cm3": 6.68}, "thermal_conductivity": {"method": "Calculated by the harmonic theory of Allen and Feldman, in r²SCAN+rVV10 without spin, by our plane-wave PAW DFT code. That relaxed each cell's atoms again at its volume, to 0.003 eV/Å, and found its force constants by perturbation theory, at 500 eV and Γ. They were interpolated to 4×4×4 wavevectors, with the long-ranged forces of the Born charges. A mode's diffusivity sums its couplings to the others by the heat flux, and we gave that sum's delta function a Gaussian's standard deviation of 1.2 meV, which is four spacings of the lower half of the modes. The modes have Bose–Einstein statistics, and the structure is frozen at every temperature. Anharmonicity, the long free paths of sound waves, any electrons' heat and a film's interfaces are left out.", "known_error": "It usually reads low, and it failed its check on films. For about 55 bulk oxide glasses at room temperature, it gave a median 0.8 of the measured value, and 0.65 to 1.1 for eight in ten. About a quarter of those were measured as diffusivities, which we multiplied by our own heat capacities. For 19 oxide and nitride films the median was 0.8 too, but that range was 0.5 to 1.6, and it predicted the changes between one laboratory's films no better than assuming none. In–Zn and In–Ga–Zn oxides read 0.45 to 0.75, and no oxide of Hf or Zr could be checked. Other temperatures are nearly unchecked, and the cold values can be much lower still, as Si₃N₄'s was at 100 K.", "numerical_tests": "In tests on three to fourteen oxide cells each, other k-points, a higher cutoff or HSE06 moved the value at 300 K by under 2%. Twice the atoms moved Al₂O₃'s by 2%, and SiO₂'s by −1 ± 8%. VASP's force constants, with our own sum, agreed within 3% in two cells.", "cautions": ["Some of these results are doubtful; see the notes after them."], "at_300_k_w_per_m_k": 0.889, "its_standard_error_over_the_cells": 0.02, "by_cell_at_300_k_w_per_m_k": {"1": 0.896, "2": 0.878, "3": 0.925, "4": 0.834, "5": 0.981, "6": 0.823}, "thermal_diffusivity_at_300_k_mm2_per_s": 0.362, "by_temperature_w_per_m_k": {"100 K": 0.426, "150 K": 0.601, "200 K": 0.73, "250 K": 0.823, "300 K": 0.889, "400 K": 0.973, "500 K": 1.02, "600 K": 1.05}, "notes_on_the_results": {"cautions": ["In cell 2, some interpolated modes away from Γ are imaginary, and are left out."]}}, "minimum_thermal_conductivity": {"method": "Cahill and Pohl's formula, for comparison, with the speeds of sound from Voigt's averages of VASP's r²SCAN+rVV10 elastic constants. For those a learned potential proposed how the ions follow a strain.", "known_error": "For about 75 oxides and nitrides, the value at 300 K was a median 1.0 times the measured one, and 0.7 to 1.6 for eight in ten. Such cells' Young's moduli average about a fifth under the measured ones, so the speeds are probably a tenth low.", "longitudinal_and_transverse_speeds_km_per_s": [5.05, 2.66], "at_300_k_w_per_m_k": 0.95, "at_high_temperature_w_per_m_k": 1.1}, "thermodynamics": {"method": "Our harmonic sums over the same r²SCAN+rVV10 modes of our DFT code, at constant volume.", "known_error": "They weren't checked against measurements. They leave out anharmonicity, expansion, the glass transition and the configurational entropy.", "heat_capacity_j_per_g_k": {"100 K": 0.147, "150 K": 0.226, "200 K": 0.287, "250 K": 0.334, "300 K": 0.368, "400 K": 0.411, "500 K": 0.436, "600 K": 0.452}, "vibrational_entropy_at_300_k_j_per_k_and_mole_of_atoms": 19.2, "zero_point_energy_mev_per_atom": 70.2}, "vibrations": {"method": "Our sums over the same harmonic r²SCAN+rVV10 modes and Allen–Feldman diffusivities of our DFT code, with the cells pooled. A participation ratio is 1 where all atoms share a mode's energy equally.", "known_error": "They weren't checked against measurements. In four cells of various glasses, VASP's wavenumbers agreed within about 5 cm⁻¹ (root mean square). So small a cell describes the lowest band poorly, and overstates a localised mode's participation ratio.", "columns": ["per cent of the modes", "their mean diffusivity in mm²/s", "per cent of the conductivity at 300 K", "their mean participation ratio at Γ", "per cent of the infrared intensity at Γ, by the Born charges of every cell"], "by_wavenumber_per_cm": {"0 to 50": [1.6, 0.908, 5.3, 0.17, 0.2], "50 to 100": [6.5, 0.537, 12.8, 0.24, 0.7], "100 to 150": [8.6, 0.431, 13.3, 0.3, 1.5], "150 to 200": [8.6, 0.388, 11.7, 0.38, 3.3], "200 to 250": [8.8, 0.357, 10.6, 0.4, 6.1], "250 to 300": [8.8, 0.33, 9.3, 0.42, 11.1], "300 to 350": [7.9, 0.31, 7.5, 0.41, 11.2], "350 to 400": [7.0, 0.3, 6.0, 0.38, 11.5], "400 to 450": [7.1, 0.293, 5.6, 0.37, 10.2], "450 to 500": [6.5, 0.281, 4.5, 0.33, 10.0], "500 to 550": [5.6, 0.286, 3.6, 0.29, 8.7], "550 to 600": [5.1, 0.277, 2.9, 0.27, 6.7], "600 to 650": [4.6, 0.287, 2.4, 0.27, 6.2], "650 to 700": [3.3, 0.299, 1.6, 0.25, 5.3], "700 to 750": [2.6, 0.293, 1.1, 0.24, 2.0], "750 to 800": [2.5, 0.334, 1.1, 0.24, 2.1], "800 to 850": [1.9, 0.203, 0.5, 0.13, 1.0], "850 to 900": [1.7, 0.109, 0.2, 0.1, 1.3], "900 to 950": [0.9, 0.082, 0.1, 0.07, 0.8], "950 to 1000": [0.2, 0.026, 0.0, 0.05, 0.1]}}, "dielectric_response": {"method": "Perturbation theory in r²SCAN+rVV10 by our DFT code, on a shifted 2×2×2 mesh, with the ions' part from the harmonic modes at Γ. One soft mode can dominate that part in a cell, so these are medians over every cell.", "known_error": "These weren't themselves checked against measurements. In 356 oxide cells both constants were a median 2% above those of a method in VASP, whose static constant erred by about 25% against measured oxides. That one was 1.6 to 1.8 times too high for five of nine films with much La or Zr, and only 0.4 to 0.6 of the four highest measured constants, those of Nb₂O₅, SrTa₂O₆, LaLuO₃ and a bismuth borate.", "electronic_dielectric_constant": 4.66, "static_dielectric_constant": 22.8, "mean_born_charges_e": {"O": -2.54, "Ta": 6.0, "Zr": 5.32}}, "run_times": ["r²SCAN+rVV10 relaxation, perturbation theory with a field and Allen–Feldman sums in our DFT code, 6 runs (96 to 99 atoms): 431 to 538 s each on 16 vCPUs (AMD EPYC)."]}